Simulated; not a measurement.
{"guest": "In", "face": "C49-TiSi₂(021)", "about": "In in place of Ti, from the face inwards. That bears on whether it gathers at the face of a growing film of TiSi2, or is buried in it. The face was cut from the crystal with a = 3.54, b = 13.59, c = 3.57 Å, with Si outermost. By rev-vdW-DF2's static energies this ending would take up more Si even at the film's Si-poor limit, so the real face would probably be partly covered.", "method": "Plane-wave PAW DFT in VASP 6.6.1, with its usual datasets at 450 eV. rev-vdW-DF2 made the structures, from the proposals of the learned potential PET-MAD. RPBE, BEEF-vdW and r²SCAN+rVV10 are single points on those, with all lengths scaled to each one's own lattice. The face is an ideal one, in a small cell with no other defect, and energies are electronic unless they say otherwise. The slab is Ti24Si48, 11.8 Å thick with its lowest 24 atoms held, in a cell of 0.81 nm² by 25.3 Å. Its k-mesh is 2×2 shifted for structures and 4×4 shifted for energies, which are extrapolated from a Gaussian smearing of 0.2 eV, and have a dipole correction. The slab's runs have no spin, and each state was tested for a magnet from one start in rev-vdW-DF2. Against rev-vdW-DF2's, lengths are +0.8% in RPBE, -0.1% in BEEF-vdW, -0.4% in r²SCAN+rVV10. The guest is counted from InH3 less 3/2 H2, in the gas, and the atom that it replaces from solid Ti, which needn't be in equilibrium with this compound.", "search": "One Ti atom was replaced in each of 4 of its planes. At each site, PET-MAD relaxed 32 starts up to 1.5 Å off the site, and DFT the lowest one or two that stayed within 2.4 Å of it and left the other atoms on theirs. Any structure in which whole planes of the film had slid was set aside, even if lower, since these values are for the unfaulted film. The guest may be lower between the atoms, on top of the face, or where a neighbour has filled the site, none of which is sought here, and nor is any barrier.", "known_errors": ["Our check against measurements, mostly quoted ones, had only lone atoms in pure metals, with no halogen and only two on a lattice site. It added the interstitials' zero-point energies. For the deepest H's energy against the enthalpy of solution in the bulk, in 14 cases (H), rev-vdW-DF2 was off by a mean 0.11 eV (24% of their mean size), and by 21% in the changes between them, which met our mark. The first figure is 42% in RPBE, 52% in BEEF-vdW and 23% in r²SCAN+rVV10. For the face's state against the deepest, beside the enthalpy of segregation, in 15 cases (C, S, Si and H), rev-vdW-DF2 was off by a mean 0.29 eV (23% of their mean size), and by 56% in the changes between them, which missed our mark. The first figure is 25% in RPBE, 25% in BEEF-vdW and 30% in r²SCAN+rVV10. Those on a lattice site were off by 0.70 eV (50%) and 0.75 eV (79%), against measurements that we had marked beforehand as weak.", "In random samples, the differences between a case's states and tops moved by a mean 0.01 eV (1% of their mean size) and at most 0.10 eV, in 174 cases, with two more k-points each way in rev-vdW-DF2. Lone atoms' formation energies then moved by a mean 0.01 eV (1% of their mean size) and at most 0.14 eV, in 171 cases. The Bader charges' grid wasn't tested.", "Our DFT code, a second code with its own datasets, differed on the energies between states and tops by a mean 0.02 eV (1% of their mean size) and at most 0.14 eV, in 122 cases, and in r²SCAN+rVV10 by a mean 0.02 eV (1% of their mean size) and at most 0.15 eV, in 122 cases. It didn't repeat the formation energies.", "On lattice sites, a larger slab moved those differences in rev-vdW-DF2 by a mean 0.11 eV (13% of their mean size) and at most 0.53 eV, in 18 cases, and the formation energies by a mean 0.09 eV (5% of their mean size) and at most 0.59 eV, in 20 cases.", "Between the atoms, a larger slab moved those differences in rev-vdW-DF2 by a mean 0.08 eV (4% of their mean size) and at most 0.37 eV, in 9 cases, and the formation energies by a mean 0.05 eV (4% of their mean size) and at most 0.20 eV, in 9 cases.", "With three times the starts, on the same potential, 1 of 119 states and 1 of 15 tops were new or over 0.05 eV lower."], "sites": [{"site_under_the_outermost_atoms_Å": 1.0, "the_guest_lies": "beside or over the vacancy, rather than in it", "formation_energy_eV": {"rev-vdW-DF2": -0.01, "RPBE": 0.36, "BEEF-vdW": 0.14, "r²SCAN+rVV10": 0.27, "range": "0.37 eV, 190% of their mean size", "signs": "too near zero to tell"}, "in_rev-vdW-DF2": {"move_off_the_site_Å": 1.7, "height_over_the_clean_face's_outermost_atoms_Å": 0.63, "nearest_neighbours_Å": {"Si": [2.65, 2.74, 2.75]}, "bader_charge_e": 0.42, "largest_move_of_a_film_atom_Å": 0.23, "it_and_its_neighbours_Å": "In 0.00 0.00 0.63; Si -2.03 1.39 -0.36; Si 2.66 0.23 0.01; Si 0.71 -2.58 0.01"}}, {"site_under_the_outermost_atoms_Å": 1.3, "the_guest_lies": "beside or over the vacancy, rather than in it", "formation_energy_eV": {"rev-vdW-DF2": 0.2, "RPBE": 0.53, "BEEF-vdW": 0.38, "r²SCAN+rVV10": 0.44, "range": "0.33 eV, 85% of their mean size", "signs": "agree"}, "in_rev-vdW-DF2": {"move_off_the_site_Å": 1.65, "height_over_the_clean_face's_outermost_atoms_Å": 0.35, "nearest_neighbours_Å": {"Si": [2.71, 2.71, 2.82, 2.82]}, "bader_charge_e": 0.39, "largest_move_of_a_film_atom_Å": 0.45, "it_and_its_neighbours_Å": "In 0.00 0.00 0.35; Si -0.09 2.70 0.16; Si -2.56 -0.87 0.16; Si 2.70 0.47 -0.32; Si 0.51 -2.69 -0.32"}}, {"site_under_the_outermost_atoms_Å": 4.2, "the_guest_lies": "in the site", "formation_energy_eV": {"rev-vdW-DF2": 3.12, "RPBE": 3.45, "BEEF-vdW": 3.34, "r²SCAN+rVV10": 3.46, "range": "0.34 eV, 10% of their mean size", "signs": "agree"}, "in_rev-vdW-DF2": {"move_off_the_site_Å": 0.2, "height_over_the_clean_face's_outermost_atoms_Å": -3.98, "nearest_neighbours_Å": {"Si": [2.65, 2.65, 2.73, 2.73, 2.76, 2.83, 2.83, 2.88, 2.99, 2.99], "Ti": [3.13]}, "bader_charge_e": 0.5, "largest_move_of_a_film_atom_Å": 0.22, "it_and_its_neighbours_Å": "In 0.00 0.00 -3.98; Si 0.95 1.67 -2.16; Si -1.22 -1.48 -2.16; Si 0.14 -2.32 -5.42; Si 2.22 0.69 -5.42; Si -2.22 1.54 -3.41; Si -2.55 -0.48 -5.10; Si -0.45 2.56 -5.10; Si -0.75 0.52 -6.72; Si 0.72 -2.73 -2.99; Si 2.81 0.29 -2.99; Ti 1.30 -0.90 -1.28"}}, {"site_under_the_outermost_atoms_Å": 4.5, "outcome": "No minimum was found with the guest on that site. DFT's starts ended 2 with one of the film's atoms moved by over 1.5 Å."}], "run_times": ["rev-vdW-DF2 single points on a crystal at several volumes in VASP, 2 runs (2 to 6 atoms): 539 to 1,139 s each on 16 vCPUs (AMD EPYC).", "RPBE single points on a crystal at several volumes in VASP, 2 runs (2 to 6 atoms): 63 to 303 s each on 16 vCPUs (AMD EPYC, Intel Xeon).", "BEEF-vdW single points on a crystal at several volumes in VASP, 2 runs (2 to 6 atoms): 542 to 1,017 s each on 16 vCPUs (AMD EPYC).", "r²SCAN+rVV10 single points on a crystal at several volumes in VASP, 2 runs (2 to 6 atoms): 160 to 1,072 s each on 16 vCPUs (AMD EPYC).", "a search with the learned potential PET-MAD, 5 runs (72 atoms): 45 to 153 s each on 16 vCPUs (AMD EPYC).", "rev-vdW-DF2 relaxation of a slab in VASP, with the learned potential PET-MAD choosing the steps, 9 runs (72 atoms): 470 to 3,026 s each on 16 vCPUs (AMD EPYC, Intel Xeon).", "rev-vdW-DF2 single point on a slab in VASP, with Bader's charges by critic2, 5 runs (72 atoms): 879 to 2,522 s each on 16 vCPUs (AMD EPYC, Intel Xeon).", "RPBE, BEEF-vdW and r²SCAN+rVV10 single points on a slab in VASP, 4 runs (72 atoms): 4,184 to 10,356 s each on 16 vCPUs (AMD EPYC, Intel Xeon).", "rev-vdW-DF2 test for spin in VASP, 4 runs (72 atoms): 1,034 to 4,080 s each on 16 vCPUs (AMD EPYC, Intel Xeon).", "rev-vdW-DF2 relaxation of a molecule, and its single points in four functionals, in VASP, 2 runs (2 to 4 atoms): 132 to 344 s each on 16 vCPUs (AMD EPYC)."]}